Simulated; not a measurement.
{"formula": "C20H14I2N4O2", "space_group": "P-1", "property": "Bader charges", "method": {"name": "r²SCAN+rVV10, with Bader's analysis of an all-electron density by linearised augmented plane waves (LAPW), on the structure that was relaxed by PAW", "program": "dft", "known_error": "We give no figure for the error by LAPW, which is used since the crystal has a C–C bond under 1.3 Å. How the electrons of a short C–C bond, triple or double, are divided between its two carbons is sensitive to the method and the basis, so those carbons' own charges are less sure than an element's mean."}, "notes": ["Sites are numbered by element in the order of the structure's list, and are given only where an element's atoms differ by 0.05 e or more.", "A Bader charge is not an oxidation state: in a salt it's usually smaller, and in an alloy it also counts how the atoms share the space.", "Our own script averages the atoms' charges, and gives any maximum of the density on a bond between two like atoms of a non-metal or metalloid to those atoms.", "The values leave out spin–orbit coupling.", "The remaining notes are on the crystal's structure and ground state.", "In a crystal of molecules, the gap in r²SCAN+rVV10 was typically 35 to 45% narrower than by G₀W₀ in our tests.", "With spin–orbit coupling a gap in r²SCAN+rVV10 is usually too narrow, so it needn't be nearer the real one than the gap without."], "values": {"mean_charges_e": {"C": 0.25, "H": 0.12, "O": -1.25, "N": -1.28, "I": 0.5}, "charges_of_unlike_sites_e": {"C1": 1.53, "C2": -0.08, "C3": -0.01, "C4": 0.39, "C5": -0.22, "C6": 0.57, "C7": 0.56, "C8": -0.01, "C9": 0.0, "C10": -0.22, "H1": 0.03, "H2": 0.07, "H3": 0.06, "H4": 0.05, "H5": 0.06, "H6": 0.49, "H7": 0.06}, "mean_basin_volumes_Å3": {"C": 11.1, "H": 6.0, "O": 18.2, "N": 14.6, "I": 40.1}}, "structure": {"cell": {"a": 5.224, "b": 8.311, "c": 11.634, "alpha": 77.99, "beta": 79.19, "gamma": 85.05}, "sites": [["C", "2i", 0.0005, 0.0331, 0.057], ["C", "2i", 0.097, 0.9544, 0.4894], ["C", "2i", 0.2789, 0.5733, 0.884], ["C", "2i", 0.2902, 0.8702, 0.7767], ["C", "2i", 0.3068, 0.8561, 0.4637], ["C", "2i", 0.3614, 0.3478, 0.2715], ["C", "2i", 0.3766, 0.6171, 0.1723], ["C", "2i", 0.3896, 0.4145, 0.9003], ["C", "2i", 0.4041, 0.6959, 0.7966], ["C", "2i", 0.4987, 0.767, 0.4367], ["H", "2i", 0.0968, 0.604, 0.9389], ["H", "2i", 0.1048, 0.8764, 0.7451], ["H", "2i", 0.2567, 0.2564, 0.3411], ["H", "2i", 0.2849, 0.7405, 0.1639], ["H", "2i", 0.3008, 0.3155, 0.9683], ["H", "2i", 0.3935, 0.9561, 0.9215], ["H", "2i", 0.4228, 0.9498, 0.7096], ["O", "2i", 0.2068, 0.0528, 0.0886], ["N", "2i", 0.2387, 0.9348, 0.8862], ["N", "2i", 0.2543, 0.5009, 0.2566], ["I", "2i", 0.1851, 0.3629, 0.6246]], "relaxed_in": "r²SCAN+rVV10", "starting_structure": "a measured one from the Crystallography Open Database"}, "ground_state": {"method": "r²SCAN+rVV10", "program": "dft", "energy_above_hull_meV_per_atom": 408, "magnetic_order": "none"}, "notes_on_the_results": {"notes": ["The remaining notes are on the crystal's structure and ground state.", "Its volume ends 7% smaller than in the measured structure from which it began. The calculation leaves out thermal and zero-point expansion."]}, "run_times": {"this_property": ["r²SCAN+rVV10 all-electron LAPW single point with Bader charges (42 atoms, 84 k-points): 10 min on 16 vCPUs (Intel Xeon)."]}}